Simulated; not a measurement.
{"formula": "HfTaW4", "space_group": "F-43m", "property": "orbital make-up of the electronic states", "method": {"name": "r²SCAN, with Löwdin's projections of the states", "program": "our DFT code", "known_error": "In our tests on 61 crystals, our DFT code and VASP agreed within 0.05 eV on a centre and 1 point on a share nine times in ten, but another choice of orbitals often changes a share by 10 to 60% of itself, and typically moves a centre by 0.1 eV, or by 0.3 for an early metal's d and 0.7 for a metal's p."}, "notes": ["Our DFT code projects the states on free atoms' orbitals, made orthogonal by Löwdin's method, and our own script averages over energy, so counts and shares are approximate.", "A shell's centre is the mean energy of the middle 80% of its filled states, over all its element's atoms, and its marks are the means around their 10% and 90% points. Its count includes its share of the bonds, so a formally empty shell has one too.", "Energies are from the Fermi level, and states are counted down to −17 eV. A shell may have gaps between its marks, so its centre is a mean and needn't be a level. Weight in a distant band can pull a mark far out, and the centre too.", "Densities of states are of both spins, and are converged to about 5%, except beside narrow peaks and in dips. Those at the Fermi level are averaged over about 0.1 eV, so beside a steep edge they take in its tail.", "The rest of the states lies in shells that aren't named, such as most elements' outer s, or in no orbital, as between the atoms. Most metals' empty p shells aren't projected on, so their neighbours' counts and shares take in part of that weight.", "These states are calculated without spin–orbit coupling, which would split Hf 5d, Ta 5d and W 5d."], "values": {"filled_shells": {"Hf 5d": {"electrons_per_atom": 3.0, "centre_eV": -2.36, "lower_mark_eV": -5.0, "upper_mark_eV": -0.9}, "Ta 5d": {"electrons_per_atom": 3.9, "centre_eV": -2.27, "lower_mark_eV": -4.7, "upper_mark_eV": -1.0}, "W 5d": {"electrons_per_atom": 5.0, "centre_eV": -2.88, "lower_mark_eV": -5.0, "upper_mark_eV": -1.2}}, "states_at_the_fermi_level_per_eV_per_atom": 0.41, "mean_states_per_eV_per_atom_in_ranges_from_the_fermi_level": {"−1.5 to 0 eV": 0.62, "−0.3 to 0 eV": 0.39, "0 to 0.3 eV": 0.47, "0 to 1.5 eV": 0.86}, "shares_at_the_fermi_level_percent": {"W 5d": 61, "Ta 5d": 14, "Hf 5d": 13, "the rest": 12}, "states_at_the_fermi_level_per_eV_per_atom_of_its_element": {"Hf 5d": 0.32, "Ta 5d": 0.35, "W 5d": 0.38}}, "structure": {"cell": {"a": 7.517}, "sites": [["Hf", "4a", 0, 0, 0], ["Ta", "4c", 0.25, 0.25, 0.25], ["W", "16e", 0.6249, 0.6249, 0.6249]], "relaxed_in": "r²SCAN", "starting_structure": "a calculated one from the Alexandria database"}, "ground_state": {"method": "r²SCAN", "program": "our DFT code", "energy_above_hull_meV_per_atom": 71, "magnetic_order": "none"}, "notes_on_the_results": {"notes": ["Within 1.5 eV of the Fermi level the density of states, per eV and atom and averaged over about 0.1 eV, is highest (1.85) at the lower end of that range. Within 1.5 eV of the Fermi level it is lowest (0.33) at −0.85 eV."]}, "run_times": {"this_property": ["Our DFT code, r²SCAN single point with density of states (6 atoms, 8×8×8 k-mesh, 15×15×15 k-mesh for the density of states): 29 s on 4 vCPUs (AMD EPYC)."]}}